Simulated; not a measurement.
{"formula": "Cu2CdSnTe2S2", "space_group": "Fmm2", "property": "point defect", "of": {"defect": "S on Te's site"}, "method": {"name": "HSE06 supercell at one k-point, with the atoms held where r²SCAN+rVV10 left them after a search in PBEsol, and corrected for its size", "program": "VASP 6.6.1, with our DFT code for the band gap and the permittivities, and pydefect 0.10.1 for the correction", "known_error": "This sort of defect wasn't checked systematically, but donors' levels deeper than 0.1 eV were 0.3 eV from measured ones on average, and anion vacancies' 0.5 eV; those tests had no host whose gap r²SCAN closes."}, "notes": ["An electron that might trap itself beside it wasn't sought. Only the nearest neighbours are listed, so longer bonds may be left out.", "The remaining notes are on the crystal's structure and ground state.", "r²SCAN+rVV10 puts Cu's and Ag's filled d levels too high, so such a compound's gap is typically 0.6 to 1.1 eV too narrow, and can close."], "caution": "Some of these results are doubtful; see the notes after them.", "values": {"host_band_gap_eV": 0.56, "stable_charges": [0], "transition_levels": []}, "structure": {"cell": {"a": 8.31, "b": 8.333, "c": 11.581}, "sites": [["Cu", "8b", 0.25, 0.25, 0], ["Cd", "4a", 0, 0, 0.2059], ["Sn", "4a", 0, 0, 0.7189], ["Te", "8c", 0, 0.247, 0.3694], ["S", "8d", 0.2372, 0, 0.5879]], "relaxed_in": "r²SCAN+rVV10", "starting_structure": "a calculated one from the Open Quantum Materials Database"}, "ground_state": {"method": "r²SCAN+rVV10", "program": "our DFT code", "energy_above_hull_meV_per_atom": 58, "magnetic_order": "none"}, "notes_on_the_results": {"notes": ["Charges from +2 to −2 were calculated, in a supercell of 48 atoms whose images lie 11.0 Å apart. There, at one mean-value k-point, away from Γ, VASP relaxed 16 defect structures with PBEsol, and then, with r²SCAN+rVV10, the best at each charge that the defect held. A relaxation stops, often at its first step in the second functional, once it is predicted to gain under 4 meV more in the first or 8 meV in the second, and that gain is counted. One that runs out of steps may have up to 50 meV left. The size correction (after Kumagai and Oba) uses a static permittivity of 12.0 to 13.9 by axis, from our DFT code's perturbation theory with r²SCAN. That functional gives this crystal a direct gap of only 0.06 eV, so the permittivity is a rough one, from a coarse k-mesh that avoids the points of high symmetry.", "VASP then ran HSE06 on two of the defect's structures and on the perfect cell, with the atoms held. Those are the states that were stable in r²SCAN or might become so, and the hybrid hasn't tested any other charge. The valence-band top is the perfect cell's highest level, moved by r²SCAN's step from its k-point to the true top, and the gap of 0.6 eV is HSE06's by our DFT code. Spin–orbit coupling is left out, and may narrow that gap by up to a few tenths of an eV.", "The defect is neutral at every Fermi level, with no level found in the gap. No positive state was found to be stable in the gap. No negative state was found to be stable in the gap.", "Counting from the valence-band top, the study from r²SCAN+rVV10's energies, in the same gap, has no level in the gap.", "At a charge of 0, it has 2 Cu at 2.30 Å, 1 Sn at 2.49 Å and 1 Cd at 2.58 Å, where Te had 2 Cu at 2.57 Å, 1 Sn at 2.73 Å and 1 Cd at 2.80 Å.", "In r²SCAN+rVV10 the crystal's bands meet or nearly do, so its step to the valence-band top is rough."]}, "run_times": {"this_property": ["Our DFT code, r²SCAN single point, 2 runs (8 atoms): 5 s (4×4×4 k-mesh) and 51 s (432 k-points) on 4 vCPUs.", "Our DFT code, r²SCAN single point with band energies, 4 runs (8 atoms): from 8 s (5×5×5 k-mesh, bands at 4 k-points) to 50 s (245 k-points, bands at 183 k-points) on 4 vCPUs, summing to 96 s.", "Our DFT code, HSE06 single point with band energies, 2 runs (8 atoms, 75 k-points): 56 s (bands at 4 k-points) and 86 s (bands at 2 k-points) on 16 vCPUs.", "Our DFT code, HSE06 single point (8 atoms, 75 k-points): 65 s on 16 vCPUs (Intel Xeon).", "Our DFT code, r²SCAN DFPT permittivity and Born charges with their ground state (8 atoms, 45 k-points): 9.7 min on 4 vCPUs (Intel Xeon Platinum 8488C).", "Our DFT code, r²SCAN DFPT Γ-point phonons with their ground state (8 atoms, 45 k-points): 7.8 min on 16 vCPUs (AMD EPYC).", "pydefect, finite-size charge corrections, 16 runs: 2 to 4 s each on 4 vCPUs, summing to 41 s.", "Its runs, timed or not, include those on the perfect crystal, and the semilocal search for the defect's structures."]}}